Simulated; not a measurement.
{"formula": "NiV2O4(SeO3)2", "space_group": "P-1", "property": "band gap and magnetic moments under pressure", "method": {"name": "r²SCAN+U (U = 2.4 eV on Ni and 1 eV on V), from cells of slightly less and more volume with the shape and atoms relaxed, at 0 K", "program": "dft", "known_error": "In our tests of r²SCAN on nine mostly stiff crystals without moments, the gap's dE/d ln V was on average 1.0 eV from the measured one and its dE/dP 7 meV per GPa, though a soft crystal's error per GPa can be many times that, and those tests say nothing of a magnet's slopes."}, "notes": ["The remaining notes are on the crystal's structure and ground state.", "In our tests on oxides of divalent Mn or Ni, the gap in r²SCAN with a U was mostly too narrow, by up to 1.8 eV.", "r²SCAN+U can choose the wrong magnetic order, or give one to a crystal that really has none."], "caution": "Some of these results are doubtful; see the notes after them.", "values": {"gap_slope_with_pressure_meV_per_GPa": -12.4, "gap_slope_with_log_volume_eV": 0.82, "least_direct_gap_slope_with_log_volume_eV": 0.36, "log_moment_slope_with_log_volume": 0.0, "hydrostatic_bulk_modulus_GPa": 66.4}, "structure": {"cell": {"a": 4.874, "b": 6.298, "c": 6.561, "alpha": 80.39, "beta": 68.73, "gamma": 73.39}, "sites": [["Ni", "1a", 0, 0, 0], ["V", "2i", 0.2878, 0.1129, 0.3653], ["Se", "2i", 0.4057, 0.6208, 0.2468], ["O", "2i", 0.169, 0.8191, 0.4408], ["O", "2i", 0.2208, 0.1429, 0.135], ["O", "2i", 0.2177, 0.6774, 0.0697], ["O", "2i", 0.2942, 0.3933, 0.4084], ["O", "2i", 0.3357, 0.0163, 0.702]], "relaxed_in": "r²SCAN+U (U = 2.4 eV on Ni and 1 eV on V)", "starting_structure": "a calculated one from the Open Quantum Materials Database"}, "ground_state": {"method": "r²SCAN+U", "program": "dft", "energy_above_hull_meV_per_atom": 0, "band_gap_eV": 2.3, "magnetic_order": "antiferromagnetic"}, "notes_on_the_results": {"notes": ["With 2% less and more volume (steps of 0.02 in ln V), and the shape and atoms relaxed, in the same magnetic order, the pressure changes by +1.41 and −1.24 GPa, which is a bulk modulus of 66.4 GPa. Each 1% of volume changes a by 0.35%, b by 0.17% and c by 0.44%, and the angles too.", "The r²SCAN+U gap changes by −17 meV when squeezed and by +16 meV when stretched, so dE/d ln V is 0.82 eV and dE/dP is −12.4 meV per GPa.", "The least direct gap changes by −7 meV when squeezed and by +7 meV when stretched, so its dE/d ln V is 0.36 eV and its dE/dP is −5.5 meV per GPa.", "The integral of the spin density's size, which is 0.14 μB per atom, changes by +0.01% when squeezed and by −0.01% when stretched, so d ln m/d ln V is 0.00.", "A slope of under 1 eV in the volume is within the method's error, so even its sign is unsure."]}, "run_times": {"this_property": ["r²SCAN+U relaxation in a fixed cell, 11 runs (30 atoms, 108 k-points, spin-polarised): from 74 s (4 steps) to 2.2 min (7 steps) on 16 vCPUs (AMD EPYC), summing to 19 min.", "r²SCAN+U single point with band energies, 3 runs (30 atoms, 108 k-points, spin-polarised): from 49 s to 68 s (both of those: bands at 70 k-points) on 16 vCPUs (AMD EPYC), summing to 3.1 min.", "Together these used 5.8 vCPU-hours."]}}